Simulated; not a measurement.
{"reaction": "[In(H₂O)₆]³⁺ + C₆H₁₈N₄ ⇌ [In(C₆H₁₈N₄)(H₂O)₂]³⁺ + 4 H₂O", "what": "Binding of C₆H₁₈N₄, to give In(III) with 1 × triethylenetetramine, at a net charge of +3", "ligand": {"name": "triethylenetetramine", "as_a_neutral_molecule": "C₆H₁₈N₄", "SMILES_without_its_movable_protons,_and_with_its_donors_numbered": "[NH2:1]CC[NH:2]CC[NH:3]CC[NH2:4]"}, "about": "An equilibrium in water at 25 °C and infinite dilution, of the sort that decides what wet etches, cleans and polishes dissolve and keep in solution. A complex here has one central atom, and is given in its lowest form found, with whatever number of bound waters that has. Ions and ligands are crossed to fill series, so many of these species would really precipitate, polymerise or react further, or form too slowly to be seen, and none of that is considered.", "series": ["Binding of C₆H₁₈N₄, to give M(III) with 1 × triethylenetetramine, at a net charge of +3", "Binding of L, with a charge of 0, to give In(III) with 1 × L, at a net charge of +3", "Binding of C₆H₁₈N₄, to give In(III) with n × triethylenetetramine, at a net charge of +3"], "method": {"solvent": "There are two models of the water, both inside a continuum. The fuller one gives each solute 12 explicit outer waters, beyond any that are bound to its centre. The other has no outer waters. The continuum has no hydrogen bonds, and hydrates small or highly charged ions too weakly, so without outer waters a reaction that neutralises charge is often too favourable by many powers of ten.", "structures": "The learned potential OrbMol-v2, with a cheap continuum and corrections from DFT, searched the number of bound waters, the donors, the protons' places, the shape and the conformation. The lowest forms were then relaxed in B3LYP-D4 by PySCF, in C-PCM water with SMD's radii, with def2-SVP on H to F, def2-TZVP on heavier atoms (less the main groups' f functions), and diffuse functions on N, chalcogens and halogens. They were ranked by their free energy in ωB97M-V, the main method, less 8 kJ/mol for each bound water, which is our estimate of its gain from outer waters. The lowest was given outer waters, as were any close second and any likely form with one or two more bound waters, which may last only among outer ones. The lowest of those was then taken, by that method and the potential's vibrations, or by DFT's own where those were in doubt. It's used in every method. The model with no outer waters uses the form from which that cluster was begun, which needn't be its own lowest. Except under its clusters, a species is described below as it is with no outer waters.", "outer_waters": "The learned potential searched about 250 arrangements of the outer waters on that form, and B3LYP-D4 relaxed the whole of the likeliest cluster in which the solute keeps its protons and ligands. Its vibrations are from one-sided differences of DFT's forces, less the potential's estimate of their anharmonic error. A solute X has the chemical potential of X(H₂O)₁₂, less that of (H₂O)₁₂ at a twelfth of the liquid's concentration. One minimum so stands for the liquid's many arrangements. Bound waters may come off as it relaxes, which leaves more than 12 outer ones, and those further ones are subtracted at water's own chemical potential. The solute's conformation isn't searched again among the waters, so it may keep an inner hydrogen bond that they would really open. A free ligand, or an ion with only water's ligands, usually has the mean of two or three independent searches. Any CCSD(T) value with outer waters is ωB97M-V's, plus what CCSD(T) changes in the reaction without them, in which each proton is for this counted as H₃O⁺ less H₂O. There is none if a species has another form among the waters.", "free_energies": "All methods share the terms for nuclear motion: a rigid rotor with B3LYP-D4's unscaled harmonic vibrations, from differences of its forces, with Grimme's free-rotor entropy for modes under about 100 cm⁻¹. Small imaginary wavenumbers, which waters' nearly free turns often give, count as real. The terms include the spin's multiplicity and the symmetry number, which for a complex and its clusters is that of its donors on the nearest ideal polyhedron, halved if it's chiral and its ligand isn't. A linear complex has the whole molecule's, if that is larger. Other forms, conformers and orbital degeneracy aren't counted. Solutes are at 1 mol/L, and water is the pure liquid.", "energies": "Final energies are single points by PySCF, in the def2-TZVPD basis with density fitting, in SMD's continuum of water at 25 °C, with SMD18's radii for Br and I and at least 2 Å for each metal. Elements past Kr have def2's scalar-relativistic core potentials, and there is no other relativity, no spin–orbit coupling and no counterpoise correction. The second continuum is C-PCM, with 1.2 times the van der Waals radii (1.32 Å for H, and at least 2.4 Å for metals) and no surface tensions. The values in a vacuum are on the same structures. There most ions with two or more negative charges don't bind their last electrons, which only the basis holds in.", "water": "With outer waters, a water molecule's chemical potential is the step from (H₂O)₁₂ to (H₂O)₁₃, by the means of about 16 searches of each. Without them, it's that of one molecule in the continuum, at 55.34 mol/L.", "properties": "Charges, spins and Wiberg's bond orders are of ωB97M-V's orbitals in SMD, in intrinsic atomic orbitals that are built on the free atoms' Hartree–Fock orbitals. The frontier levels are that calculation's too, where the lowest empty one is often a diffuse state, and the dipole is about the centre of mass.", "tests": "Of 464 species that were searched again with twice the starts, 13 came out over 14 kJ/mol lower with outer waters, which is 2.5 powers of ten in a constant, and 13 as much higher. The largest fall was 25 kJ/mol. Of 925 searches of outer waters on ions that had several, 1 ended over 25 kJ/mol above their middle one, or the lower of two. Such a stray is left out, but wouldn't be noticed in a complex with a ligand, which nearly always has only one. In 189 reactions with no outer waters, ωB97M-V/def2-QZVPPD was 2.9 kJ/mol from the main method on average (4.2% of their free energies' mean size). In 189 reactions with no outer waters, ωB97M-V by Psi4 was 0.9 kJ/mol from the main method on average (1.3% of their free energies' mean size).", "runs": "The runs below include those on rival forms, whose warnings needn't apply to the forms that are used."}, "results": [{"model": "with 12 outer waters", "equation": "[In(H₂O)₆]³⁺ + C₆H₁₈N₄ ⇌ [In(C₆H₁₈N₄)(H₂O)₂]³⁺ + 4 H₂O", "known_error": "Against 553 binding constants that were measured, or follow from measured constants, ωB97M-V's values with 12 outer waters were 2.5 powers of ten off on average (50% of their mean size), with a mean error of +1.8. The other methods' average misses were: PBE0-D3(BJ) 3.3, r²SCAN-D4 2.9, CCSD(T) 2.5 (on 131). Between like-charged cases that differ only in the ion or the ligand, the 2741 changes were off by 67% of their measured mean size, and 92% of the 1754 of a power of ten or more had the right sign. Within one oxidation state, the 2708 changes were off by 67% of their measured mean size, and 92% of the 1736 of a power of ten or more had the right sign. The check of ωB97M-V, whose marks were 2 powers of ten, 50% and 85%, was missed. For the 80 with a ligand that we class, like this one, as binding by three or more donors, the mean error was +6.2, with a standard deviation of 4.0. For the 17 with this ion, the mean error was +0.4, with a standard deviation of 2.4. For the 3 with this ligand, the mean error was +5.8. Too few have this case's charges to give an error for those.", "scatter": "Independent searches of one solute's outer waters scatter by about 6 kJ/mol, which here is a standard deviation of about 1.4 in the value.", "log₁₀ K of binding": {"ωB97M-V": 21.7, "PBE0-D3(BJ)": 23.6, "r²SCAN-D4": 19.2}, "agreement": "The 3 methods agree in sign, and span 4.4, or 20% of ωB97M-V's value. They share the structures and the model of the water, whose errors aren't in that spread."}, {"model": "with no outer waters", "equation": "[In(H₂O)₆]³⁺ + C₆H₁₈N₄ ⇌ [In(C₆H₁₈N₄)(H₂O)₂]³⁺ + 4 H₂O", "known_error": "Against 553 binding constants that were measured, or follow from measured constants, ωB97M-V's values with no outer waters were 9.3 powers of ten off on average (185% of their mean size), with a mean error of +9.3. The other methods' average misses were: PBE0-D3(BJ) 10.0, r²SCAN-D4 10.1, LC-ωPBE-D3(BJ) 10.4, CCSD(T) 9.1 (on 188). Between like-charged cases that differ only in the ion or the ligand, the 2741 changes were off by 121% of their measured mean size, and 93% of the 1754 of a power of ten or more had the right sign. Within one oxidation state, the 2708 changes were off by 120% of their measured mean size, and 93% of the 1736 of a power of ten or more had the right sign. The check of ωB97M-V, whose marks were 2 powers of ten, 50% and 85%, was missed. For the 80 with a ligand that we class, like this one, as binding by three or more donors, the mean error was +16.8, with a standard deviation of 9.9. For the 17 with this ion, the mean error was +11.2, with a standard deviation of 5.1. For the 3 with this ligand, the mean error was +14.2. Too few have this case's charges to give an error for those.", "log₁₀ K of binding": {"ωB97M-V": 33.6, "PBE0-D3(BJ)": 36.5, "r²SCAN-D4": 33.0, "LC-ωPBE-D3(BJ)": 38.4}, "agreement": "The 4 methods agree in sign, and span 5.4, or 16% of ωB97M-V's value. They share the structures and the model of the water, whose errors aren't in that spread.", "in_another_continuum": {"ωB97M-V in C-PCM": 44.1}}], "free_energy's_parts_kJ_per_mol": {"ωB97M-V energy in a vacuum": -380.7, "ωB97M-V SMD solvation": 234.8, "B3LYP-D4 nuclear motion, with spin and symmetry": -45.8, "total with no outer waters": -191.7, "ωB97M-V change to the model with outer waters": 67.7, "total with 12 outer waters": -124.0}, "second_search": {"about": "The species were searched again, with twice the starts and other random numbers, and their outer waters once more. The record's other values are the first search's.", "equation": "[In(H₂O)₆]³⁺ + C₆H₁₈N₄ ⇌ [In(C₆H₁₈N₄)(H₂O)₃]³⁺ + 3 H₂O", "ωB97M-V's log₁₀ K of binding": {"with 12 outer waters": 21.5, "with no outer waters": 33.5}, "ωB97M-V_free_energy_above_the_first_search's_form_with_no_outer_waters_kJ_per_mol": {"[In(H₂O)₆]³⁺": 2.1, "C₆H₁₈N₄": 7.4, "[In(C₆H₁₈N₄)(H₂O)₂]³⁺": 9.8}}, "species": [{"species": "[In(H₂O)₆]³⁺", "spin": "singlet", "coordination_number": 6, "shape": "octahedral", "bonds_to_the_centre": [{"donor": "H₂O", "B3LYP-D4_lengths_Å": [2.191, 2.192, 2.193, 2.193, 2.197, 2.199], "ωB97M-V_bond_orders": [0.33, 0.33, 0.33, 0.33, 0.33, 0.33]}], "ωB97M-V_charges_e": {"In": 1.79, "H₂O, on average": 0.2}, "most_positive_proton": {"on": "O", "ωB97M-V_charge_e": 0.451, "B3LYP-D4_bond_length_Å": 0.974}, "ωB97M-V_levels_eV": {"highest filled": -13.05, "lowest empty": -0.287}, "ωB97M-V_dipole_D": 6.04, "ωB97M-V_SMD_solvation_energy_kJ_per_mol": -1974.4, "B3LYP-D4_zero_point_energy_kJ_per_mol": 389.9, "symmetry_number": 24, "searched": {"relaxations by the learned potential": 264, "constitutions ranked by DFT": 9, "forms that DFT began to relax": 6}, "other_forms": [{"form": "[In(H₂O)₇]³⁺", "spin": "singlet", "shape": "capped trigonal prismatic", "donors": {"H₂O": 7}, "free_energy_above_it_with_no_outer_waters_kJ_per_mol": {"ωB97M-V": 15.3, "PBE0-D3(BJ)": 21.7, "r²SCAN-D4": 11.4, "LC-ωPBE-D3(BJ)": 23.9}}, {"form": "[In(H₂O)₈]³⁺", "spin": "singlet", "shape": "square antiprismatic", "donors": {"H₂O": 8}, "free_energy_above_it_with_no_outer_waters_kJ_per_mol": {"ωB97M-V": 23.5, "PBE0-D3(BJ)": 35.5, "r²SCAN-D4": 18.6, "LC-ωPBE-D3(BJ)": 40.1}}], "forms_compared_with_outer_waters": {"about": "Each is from its own search, and as DFT left it. Their free energies are by ωB97M-V and the learned potential's vibrations, and are unsure by about 10 kJ/mol. ", "forms": [{"form": "[In(H₂O)₆]³⁺", "spin": "singlet", "shape": "octahedral", "donors": {"H₂O": 6}, "free_energy_kJ_per_mol": 0}, {"form": "[In(H₂O)₈]³⁺", "spin": "singlet", "shape": "dodecahedral", "donors": {"H₂O": 8}}]}, "its_clusters_with_outer_waters": [{"hydrogen_bonds_given_to_the_outer_waters": 12, "hydrogen_bonds_taken_from_them": 3, "ωB97M-V_charge_on_them_e": 0.91, "B3LYP-D4_bonds_to_the_centre_Å": {"H₂O": [2.196, 2.199, 2.2, 2.203, 2.204, 2.215]}, "ωB97M-V_chemical_potential_less_that_with_no_outer_waters_kJ_per_mol": -68.6}, {"hydrogen_bonds_given_to_the_outer_waters": 12, "hydrogen_bonds_taken_from_them": 2, "ωB97M-V_charge_on_them_e": 0.98, "B3LYP-D4_bonds_to_the_centre_Å": {"H₂O": [2.168, 2.185, 2.198, 2.198, 2.219, 2.233]}, "ωB97M-V_chemical_potential_less_that_with_no_outer_waters_kJ_per_mol": -74.7}]}, {"species": "C₆H₁₈N₄", "spin": "singlet", "most_positive_proton": {"on": "N", "ωB97M-V_charge_e": 0.29, "B3LYP-D4_bond_length_Å": 1.02}, "ωB97M-V_most_negative_donor's_charge_e": -0.72, "ωB97M-V_levels_eV": {"highest filled": -8.602, "lowest empty": 1.376}, "ωB97M-V_dipole_D": 4.63, "ωB97M-V_SMD_solvation_energy_kJ_per_mol": -67.5, "B3LYP-D4_zero_point_energy_kJ_per_mol": 678.5, "symmetry_number": 1, "searched": {"relaxations by the learned potential": 220, "constitutions ranked by DFT": 1, "forms that DFT began to relax": 5}, "its_clusters_with_outer_waters": [{"hydrogen_bonds_given_to_the_outer_waters": 1, "hydrogen_bonds_taken_from_them": 4, "ωB97M-V_charge_on_them_e": -0.45, "ωB97M-V_chemical_potential_less_that_with_no_outer_waters_kJ_per_mol": 5.8}, {"hydrogen_bonds_given_to_the_outer_waters": 3, "hydrogen_bonds_taken_from_them": 4, "ωB97M-V_charge_on_them_e": -0.43, "ωB97M-V_chemical_potential_less_that_with_no_outer_waters_kJ_per_mol": 3.6}, {"hydrogen_bonds_given_to_the_outer_waters": 0, "hydrogen_bonds_taken_from_them": 4, "ωB97M-V_charge_on_them_e": -0.45, "ωB97M-V_chemical_potential_less_that_with_no_outer_waters_kJ_per_mol": 2.7}]}, {"species": "[In(C₆H₁₈N₄)(H₂O)₂]³⁺", "spin": "singlet", "coordination_number": 6, "shape": "distorted octahedral", "opposite_each_other": ["H₂O and amine N (like atom 2) of C₆H₁₈N₄", "H₂O and amine N (like atom 2) of C₆H₁₈N₄", "amine N (like atom 1) of C₆H₁₈N₄ and amine N (like atom 1) of C₆H₁₈N₄"], "bonds_to_the_centre": [{"donor": "amine N (like atom 1) of C₆H₁₈N₄", "B3LYP-D4_lengths_Å": [2.247, 2.249], "ωB97M-V_bond_orders": [0.4, 0.4]}, {"donor": "amine N (like atom 2) of C₆H₁₈N₄", "B3LYP-D4_lengths_Å": [2.303, 2.304], "ωB97M-V_bond_orders": [0.35, 0.35]}, {"donor": "H₂O", "B3LYP-D4_lengths_Å": [2.286, 2.287], "ωB97M-V_bond_orders": [0.28, 0.28]}], "ωB97M-V_charges_e": {"In": 1.51, "C₆H₁₈N₄": 1.14, "H₂O, on average": 0.18}, "most_positive_proton": {"on": "O", "ωB97M-V_charge_e": 0.441, "B3LYP-D4_bond_length_Å": 0.973}, "ωB97M-V_levels_eV": {"highest filled": -10.679, "lowest empty": 0.14}, "ωB97M-V_dipole_D": 6.8, "ωB97M-V_SMD_solvation_energy_kJ_per_mol": -1684.0, "B3LYP-D4_zero_point_energy_kJ_per_mol": 832.4, "symmetry_number": 1.0, "searched": {"relaxations by the learned potential": 264, "constitutions ranked by DFT": 32, "forms that DFT began to relax": 9}, "other_forms": [{"form": "[In(C₆H₁₈N₄)(H₂O)₃]³⁺", "spin": "singlet", "shape": "capped trigonal prismatic", "donors": {"amine N (like atom 1) of C₆H₁₈N₄": 2, "amine N (like atom 2) of C₆H₁₈N₄": 2, "H₂O": 3}, "free_energy_above_it_with_no_outer_waters_kJ_per_mol": {"ωB97M-V": 10.0, "PBE0-D3(BJ)": 15.1, "r²SCAN-D4": 8.0, "LC-ωPBE-D3(BJ)": 17.0}}, {"form": "[In(C₆H₁₉N₄)(OH)(H₂O)₂]³⁺", "spin": "singlet", "shape": "octahedral", "donors": {"amine N (like atom 2) of C₆H₁₉N₄": 2, "amine N (like atom 1) of C₆H₁₉N₄": 1, "H₂O": 2, "OH": 1}, "the_ligands'_movable_protons_are_on": {"amine N (like atom 1)": 1}, "free_energy_above_it_with_no_outer_waters_kJ_per_mol": {"ωB97M-V": 10.6, "PBE0-D3(BJ)": 7.9, "r²SCAN-D4": 2.5, "LC-ωPBE-D3(BJ)": 12.6}}], "B3LYP-D4_harmonic_wavenumbers_cm⁻¹": "76i 42 46 63 84 96 109 136 146 159 216 229 233 269 281 295 310 323 366 371 428 453 454 466 484 513 524 594 636 638 665 669 815 834 870 879 893 916 970 983 996 1010 1019 1047 1063 1070 1091 1102 1115 1115 1132 1188 1217 1279 1280 1299 1312 1316 1321 1373 1375 1379 1391 1415 1417 1436 1450 1453 1455 1456 1459 1467 1476 1575 1575 1582 1586 3066 3070 3075 3076 3080 3080 3126 3132 3132 3137 3144 3144 3465 3466 3505 3507 3536 3537 3726 3727 3802 3803", "B3LYP-D4_atoms_Å": "In 0.000 0.000 0.000; N -0.505 0.091 -2.188; C -0.223 1.466 -2.666; C 1.151 1.906 -2.179; N 1.260 1.797 -0.702; C 2.645 1.602 -0.210; C 3.076 0.140 -0.331; N 2.140 -0.759 0.385; C 2.360 -0.822 1.852; C 1.083 -1.216 2.582; N -0.004 -0.271 2.233; H -1.487 -0.155 -2.341; H 0.051 -0.594 -2.711; H -0.255 1.508 -3.764; H -1.007 2.126 -2.271; H 1.351 2.939 -2.497; H 1.920 1.260 -2.628; H 0.873 2.643 -0.278; H 2.671 1.927 0.839; H 3.347 2.234 -0.775; H 4.097 0.030 0.066; H 3.091 -0.173 -1.385; H 2.221 -1.702 -0.004; H 2.683 0.172 2.193; H 3.164 -1.536 2.083; H 0.761 -2.224 2.287; H 1.264 -1.214 3.667; H 0.139 0.630 2.701; H -0.912 -0.622 2.551; O -1.905 1.240 0.251; O -0.937 -2.085 0.012; H -2.084 1.579 1.145; H -2.724 0.795 -0.029; H -1.079 -2.503 -0.854; H -1.791 -2.145 0.475", "forms_compared_with_outer_waters": {"about": "Each is from its own search, and as DFT left it. Their free energies are by ωB97M-V and the learned potential's vibrations, and are unsure by about 10 kJ/mol. ", "forms": [{"form": "[In(C₆H₁₈N₄)(H₂O)₂]³⁺", "spin": "singlet", "shape": "octahedral", "donors": {"amine N (like atom 1) of C₆H₁₈N₄": 2, "amine N (like atom 2) of C₆H₁₈N₄": 2, "H₂O": 2}, "free_energy_kJ_per_mol": 0}, {"form": "[In(C₆H₁₈N₄)(H₂O)₃]³⁺", "spin": "singlet", "shape": "capped trigonal prismatic", "donors": {"amine N (like atom 1) of C₆H₁₈N₄": 2, "amine N (like atom 2) of C₆H₁₈N₄": 2, "H₂O": 3}, "free_energy_kJ_per_mol": 20}]}, "its_clusters_with_outer_waters": [{"hydrogen_bonds_given_to_the_outer_waters": 9, "hydrogen_bonds_taken_from_them": 1, "ωB97M-V_charge_on_them_e": 0.54, "B3LYP-D4_bonds_to_the_centre_Å": {"amine N (like atom 1) of C₆H₁₈N₄": [2.25, 2.26], "amine N (like atom 2) of C₆H₁₈N₄": [2.315, 2.328], "H₂O": [2.237, 2.261]}, "ωB97M-V_chemical_potential_less_that_with_no_outer_waters_kJ_per_mol": -36.0}], "the_first_cluster's_B3LYP-D4_atoms_Å": "In 0.000 0.000 0.000; N -0.306 0.011 -2.229; C -0.085 1.383 -2.726; C 1.218 1.930 -2.157; N 1.233 1.855 -0.678; C 2.584 1.750 -0.094; C 3.095 0.310 -0.152; N 2.168 -0.613 0.533; C 2.324 -0.626 2.005; C 1.026 -1.013 2.703; N -0.065 -0.125 2.255; H -1.240 -0.327 -2.493; H 0.364 -0.645 -2.654; H -0.039 1.400 -3.825; H -0.937 2.003 -2.411; H 1.367 2.970 -2.486; H 2.056 1.333 -2.544; H 0.755 2.682 -0.305; H 2.525 2.094 0.948; H 3.291 2.410 -0.623; H 4.099 0.261 0.300; H 3.186 -0.023 -1.196; H 2.318 -1.567 0.166; H 2.620 0.380 2.333; H 3.126 -1.322 2.296; H 0.745 -2.047 2.457; H 1.168 -0.945 3.792; H 0.034 0.821 2.647; H -0.974 -0.479 2.562; O -1.969 1.104 0.131; O -0.754 -2.105 0.065; H -2.260 1.334 1.055; H -2.719 0.548 -0.236; H -0.905 -2.551 -0.811; H -1.612 -2.189 0.567; O -2.698 1.779 2.652; H -1.861 2.251 2.893; H -3.406 2.438 2.712; O -0.218 2.871 2.806; H -0.342 3.318 1.935; H 0.049 3.566 3.426; O -3.914 -0.520 -0.643; H -4.826 -0.165 -0.510; H -3.767 -1.203 0.055; O -3.100 -2.223 1.335; H -3.119 -1.723 2.202; H -3.486 -3.094 1.512; O -3.186 -0.780 3.568; H -3.019 0.163 3.339; H -2.545 -1.011 4.279; O -6.409 0.574 -0.331; H -7.115 0.069 -0.765; H -6.691 0.638 0.596; O -1.433 -1.569 5.563; H -1.441 -0.999 6.349; H -0.504 -1.578 5.281; O -2.938 -1.295 -3.028; H -3.604 -1.362 -3.729; H -3.423 -1.035 -2.203; O -1.203 -3.224 -2.347; H -1.565 -4.123 -2.378; H -1.915 -2.618 -2.686; O 1.315 -2.431 -3.022; H 0.419 -2.831 -2.912; H 1.638 -2.739 -3.881; O -0.825 3.760 0.257; H -1.446 3.054 -0.006; H -1.280 4.596 0.077; O 2.665 -3.201 -0.751; H 2.200 -2.983 -1.595; H 2.157 -3.932 -0.369"}], "run_times": ["a search by a learned potential (OrbMol-v2, with a cheap continuum), with single points by B3LYP-D4 in C-PCM water in PySCF, 2 runs (3 to 25 atoms): 18 to 179 s each on 8 vCPUs (AMD EPYC).", "relaxation of the likeliest forms by B3LYP-D4 in C-PCM water, in PySCF, 5 runs (19 to 28 atoms): 99 to 914 s each on 8 vCPUs (AMD EPYC, Intel Xeon).", "a search by a learned potential (OrbMol-v2, with a cheap continuum), with single points and forces by B3LYP-D4 in C-PCM water in PySCF (25 atoms): 411 s on 8 vCPUs (AMD EPYC).", "relaxation of the likeliest forms by B3LYP-D4 in C-PCM water, in PySCF (3 atoms): 17 s on 4 vCPUs (AMD EPYC).", "vibrations by B3LYP-D4 in C-PCM water, in PySCF (3 atoms): 5 s on 4 vCPUs (AMD EPYC).", "def2-TZVPD single points in PySCF, in four functionals in SMD water, and in ωB97M-V also in C-PCM and a vacuum, 17 runs (3 to 28 atoms): 11 to 844 s each on 4 vCPUs (AMD EPYC, Intel Xeon).", "vibrations by B3LYP-D4 in C-PCM water, in PySCF, 10 runs (19 to 35 atoms): 238 to 2,835 s each on 16 vCPUs (AMD EPYC, Intel Xeon).", "a search of outer waters by a learned potential (OrbMol-v2, with a cheap continuum), 15 runs (55 to 74 atoms): 778 to 1,874 s each on 32 vCPUs (AMD EPYC, Intel Xeon).", "relaxation with outer waters by B3LYP-D4 in C-PCM water, in PySCF, 11 runs (55 to 64 atoms): 601 to 1,228 s each on 16 vCPUs (AMD EPYC, Intel Xeon).", "def2-TZVPD single points in PySCF, in three functionals in SMD water, 3 runs (55 atoms): 1,072 to 1,727 s each on 16 vCPUs (AMD EPYC).", "def2-TZVPD single points in PySCF, in three functionals in SMD water, 12 runs (58 to 74 atoms): 664 to 2,367 s each on 32 vCPUs (AMD EPYC, Intel Xeon).", "vibrations with outer waters by B3LYP-D4 in C-PCM water, in PySCF, 27 runs (55 to 74 atoms): 1,533 to 6,182 s each on 32 vCPUs (AMD EPYC, Intel Xeon).", "a search by a learned potential (OrbMol-v2, with a cheap continuum), with single points by B3LYP-D4 in C-PCM water in PySCF (28 atoms): 224 s on 16 vCPUs (AMD EPYC).", "a search by a learned potential (OrbMol-v2, with a cheap continuum), with single points and forces by B3LYP-D4 in C-PCM water in PySCF, 4 runs (25 to 47 atoms): 167 to 3,821 s each on 16 vCPUs (AMD EPYC, Intel Xeon).", "relaxation of the likeliest forms by B3LYP-D4 in C-PCM water, in PySCF, 2 runs (41 atoms): 985 to 2,010 s each on 16 vCPUs (AMD EPYC).", "def2-TZVPD single points in PySCF, in four functionals in SMD water, and in ωB97M-V also in C-PCM and a vacuum, 8 runs (35 to 38 atoms): 941 to 1,513 s each on 8 vCPUs (AMD EPYC, Intel Xeon).", "vibrations by B3LYP-D4 in C-PCM water, in PySCF, 4 runs (38 atoms): 1,175 to 1,838 s each on 32 vCPUs (AMD EPYC, Intel Xeon).", "relaxation with outer waters by B3LYP-D4 in C-PCM water, in PySCF, 4 runs (71 to 74 atoms): 800 to 1,628 s each on 32 vCPUs (AMD EPYC)."]}